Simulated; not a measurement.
{"formula": "BaCdSiSe4", "space_group": "Ama2", "property": "relaxed structure and formation energy", "method": {"name": "r²SCAN+rVV10", "program": "dft"}, "notes": ["A learned potential took the relaxation's first steps, and DFT finished it. No distortion of lower symmetry was looked for, except any that an order of spins or orbitals brings, so the crystal may be unstable against one.", "The hull is built from a list of measured and predicted phases of these elements, in the same method. Most of those were relaxed by a learned potential and then loosely by DFT, which in a few left the potential's cell as it was.", "A label such as Se1 counts that element's sites, in the structure's order.", "The formation energy is relative to bcc Ba, hcp Cd, diamond Si and trigonal Se.", "Our list of phases has no other structure of this formula, so none was compared.", "The gap in r²SCAN+rVV10 is typically 20 to 30% too narrow, by our tests."], "values": {"formation_energy_eV_per_atom": -1.188, "energy_above_hull_meV_per_atom": 0, "cohesive_energy_eV_per_atom": 3.93, "band_gap_eV": 2.52, "gap_is_direct": true, "least_direct_gap_eV": 2.52, "density_g_per_cm3": 4.83, "volume_Å3_per_atom": 29.13, "magnetic_order": "none", "dimensions_of_bonding": 3, "is_polar": true, "nearest_neighbours_Å": {"Si–Se": 2.25, "Cd–Se": 2.57, "Ba–Se": 3.31}, "neighbours": {"Ba": "8 Se at 3.31 to 3.38 Å", "Cd": "4 Se (1 at 2.57, 2 at 2.71 and 1 at 2.75 Å) [CdSe₄, with angles of 86, 99 and 133°]", "Si": "4 Se (1 at 2.25, 2 at 2.29 and 1 at 2.30 Å) [SiSe₄ tetrahedron, angles 105 to 115°]", "Se1": "1 Si at 2.30 Å, 1 Cd at 2.57 Å (Si–Se–Cd 107°) and 2 Ba at 3.31 Å", "Se2": "1 Si at 2.25 Å, 1 Cd at 2.75 Å (Si–Se–Cd 114°) and 2 Ba at 3.36 Å", "Se3": "1 Si at 2.29 Å, 1 Cd at 2.71 Å (Si–Se–Cd 80°) and 2 Ba at 3.37 and 3.38 Å"}, "shortest_distances_of_other_pairs_Å": {"Cd–Si": 3.22}, "lowest_mixture_of_other_formulas": [{"formula": "Ba2SiSe4", "space_group": "P2_1/m", "share_of_atoms": 0.5, "formation_energy_eV_per_atom": -1.718, "structure_is_from": "the Materials Project"}, {"formula": "Cd4SiSe6", "space_group": "Cc", "share_of_atoms": 0.393, "formation_energy_eV_per_atom": -0.682, "structure_is_from": "the Materials Project"}, {"formula": "SiSe2", "space_group": "P2_1/c", "share_of_atoms": 0.107, "formation_energy_eV_per_atom": -0.504, "structure_is_by_analogy": true}], "energy_above_that_mixture_meV_per_atom": -7}, "structure": {"cell": {"a": 11.211, "b": 10.898, "c": 6.676}, "sites": [["Ba", "4a", 0, 0, 0], ["Cd", "4b", 0.25, 0.1662, 0.4265], ["Si", "4b", 0.25, 0.2824, 0.9833], ["Se", "4b", 0.25, 0.1043, 0.7986], ["Se", "4b", 0.25, 0.4359, 0.7568], ["Se", "8c", 0.0862, 0.2745, 0.1873]], "relaxed_in": "r²SCAN+rVV10", "before_relaxation": {"source": "a calculated one, made by putting other elements into a structure from the Materials Project or the Crystallography Open Database and relaxing it with the learned potential PET-OMat", "space_group": "Ama2", "cell": {"a": 11.5, "b": 11.169, "c": 6.749}, "sites": [["Ba", "4a", 0, 0, 0], ["Cd", "4b", 0.25, 0.1593, 0.4268], ["Si", "4b", 0.25, 0.2819, 0.9885], ["Se", "4b", 0.25, 0.1061, 0.8042], ["Se", "4b", 0.25, 0.4333, 0.7609], ["Se", "8c", 0.0887, 0.2708, 0.1921]]}}, "notes_on_the_results": {"notes": ["Through its 8 Se, Ba shares edges with 2 Ba, 2 Cd and 2 Si, and corners with 4 Ba, 4 Cd and 4 Si. Through its 4 Se, Cd shares edges with 2 Ba and 1 Si, and corners with 4 Ba and 2 Si. Through its 4 Se, Si shares edges with 2 Ba and 1 Cd, and corners with 4 Ba and 2 Cd.", "The SiSe₂ in the mixture lies 15 meV per atom below a measured form, which is in space group Ibam (COD 2107125).", "The relaxed crystal is itself among the listed phases, one from our own calculations.", "No moments survive from a start with parallel spins.", "The band gap is direct, at the zone-boundary point k = (0, 1, 0). Here k is in the reciprocal axes of the conventional cell."], "on_the_method": {"known_error": "On compounds with a large volume per atom in our tests, it missed measured formation enthalpies by 0.06 eV per atom and volumes by 1.7% on average. Its competing phases and elements may have used any of our builds. Put on one zero, their energies agreed within 0.13 meV per atom in nine of ten, but about one magnetic run in fifty ended in another state."}}, "run_times": {"relaxation_and_ground_state": ["r²SCAN+rVV10 single point, 2 runs (14 atoms): 39 s (24 k-points, spin-polarised) and 51 s (108 k-points) on 4 vCPUs (Intel Xeon).", "r²SCAN+rVV10 relaxation (14 atoms, 24 k-points, 5 steps): 18 s on 16 vCPUs (Intel Xeon).", "r²SCAN+rVV10 single point with band energies (14 atoms, 24 k-points, bands at 54 k-points): 8 s on 16 vCPUs (AMD EPYC).", "r²SCAN+rVV10 single point with band energies (14 atoms, 24 k-points, bands at 4 k-points): 19 s on 4 vCPUs (Intel Xeon).", "Together these used 14 vCPU-minutes."]}}